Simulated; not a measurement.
{"formula": "Sr2PtSbO6", "space_group": "C2/m", "property": "surface energy and band edges", "of": {"face": "(1 0 0)", "termination": "Sr, with O at 0.98 Å beneath it as cut"}, "method": {"name": "r²SCAN on a slab, with HSE06 for the band edges that are marked so", "program": "dft", "known_error": "Magnets with a gap are untested, and on ten faces of other crystals ionisation energies were on average 0.8 eV too low in r²SCAN and 0.4 eV off in HSE06, and up to 1.7 and 1.1 too low."}, "notes": ["The slab was started in the crystal's magnetic order, and no other was tried at the face.", "The moments are sizes, for each element's outermost atoms, however deep those lie. Each is within a sphere whose radius is about 0.4 of its atom's shortest bond, so a change in that bond at the face changes the value by that alone.", "The cut isn't flat, but goes round some atoms.", "The cut breaks 29.6 Sr–O (2.61 to 2.82 Å) bonds per nm², for the two new faces together.", "The slab's atoms weren't shaken in DFT, so any distortion that orders the orbitals at the face may have been missed. In our tests with a U on six faces whose ions have a choice of orbitals, shaking lowered two surface energies, by 12 and 23%.", "The slab is bare and stoichiometric. A learned potential (PET-OMat) chose its cut and starting positions, from which r²SCAN relaxed it, with its middle held. A reconstruction may have been missed.", "The remaining notes are on the crystal's structure and ground state.", "With spin–orbit coupling a gap in r²SCAN is usually too narrow, so it needn't be nearer the real one than the gap without.", "The magnetic orders were compared without spin–orbit coupling, which is strong on Pt, and can change which is lowest.", "r²SCAN can choose the wrong magnetic order, or give one to a crystal that really has none."], "caution": "Some of these results are doubtful; see the notes after them.", "values": {"surface_energy_J_per_m2": 1.38, "ionisation_energy_eV": 1.5, "electron_affinity_eV": 0.93, "ionisation_energy_hse06_eV": 2.25, "electron_affinity_hse06_eV": 0.47, "gap_at_face_eV": 0.57, "tensile_surface_stress_averaged_over_directions_N_per_m": -0.8, "outer_atoms_move_out_from_slab_middle_A": {"Sr": -0.42}, "moment_within_spheres_of_topmost_atoms_μB": {"Pt": 0.38}, "their_moment_within_spheres_in_the_crystal_μB": {"Pt": 0.39}}, "structure": {"cell": {"a": 11.077, "b": 5.426, "c": 4.98, "beta": 109.61}, "sites": [["Sr", "4i", 0.2324, 0, 0.7151], ["Pt", "2a", 0, 0, 0], ["Sb", "2d", 0, 0.5, 0.5], ["O", "4i", 0.3261, 0, 0.2334], ["O", "8j", 0.073, 0.2468, 0.2952]], "relaxed_in": "r²SCAN", "starting_structure": "a calculated one from the Alexandria database", "slab": {"atoms": 60, "thickness_A": 15.7, "surface_cell": {"a": 7.37, "b": 7.37, "gamma": 94.9}}}, "ground_state": {"method": "r²SCAN", "program": "dft", "energy_above_hull_meV_per_atom": 64, "magnetic_order": "antiferromagnetic"}, "notes_on_the_results": {"notes": ["The ionisation energy lies outside the usual range, so it may be wrong.", "The values leave out spin–orbit coupling, which takes the crystal's gap from 0.57 to 0.40 eV, and can move both band edges.", "The remaining notes are on the crystal's structure and ground state.", "Without a U, the gap in r²SCAN of a compound with moments on an open d shell can be several times too narrow."]}, "run_times": {"this_property": ["The learned potential PET-OMat, first guess at the structure, which DFT may not use (20 atoms): 8 s on 4 vCPUs (Intel Xeon).", "The learned potential PET-OMat, screening and relaxations of candidate slabs, 4 runs: from 1.9 min (at most 96 atoms, 1 face) to 9.3 min (at most 200 atoms, 2 faces) on 16 vCPUs (AMD EPYC), summing to 21 min.", "r²SCAN relaxation in a fixed cell, 8 runs (spin-polarised, cell with vacuum): from 24 s (40 atoms, 9 k-points, 5 steps) to 8.9 min (100 atoms, 24 k-points, 6 steps) on 16 vCPUs, summing to 26 min.", "r²SCAN single point, 12 runs (spin-polarised): from 20 s (40 atoms, 9 k-points, cell with vacuum) to 11 min (100 atoms, 54 k-points, cell with vacuum) on 16 vCPUs, summing to 32 min.", "HSE06 single point with band energies (20 atoms, 36 k-points, bands at 4 k-points, spin-polarised): 37 s on 16 vCPUs (AMD EPYC).", "r²SCAN single point with band energies, 4 runs (spin-polarised): from 9 s (20 atoms, 36 k-points, bands at 1 k-point) to 16 min (100 atoms, 54 k-points, bands at 17 k-points, cell with vacuum) on 16 vCPUs, summing to 18 min.", "HSE06 single point, 3 runs (spin-polarised, cell with vacuum): from 3.4 min (40 atoms, 9 k-points) to 8.7 min (60 atoms, 8 k-points) on 16 vCPUs (AMD EPYC), summing to 19 min.", "Together these used 31 vCPU-hours.", "These runs were for 3 cuts of its faces together."]}}